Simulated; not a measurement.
{"formula": "MoFeRh6", "space_group": "P4/mmm", "property": "electric field gradients and quadrupole couplings", "method": {"name": "r²SCAN", "program": "dft", "known_error": "In our tests on 74 crystals, none a known magnet or with a U, 83 quadrupole couplings lay typically 10% from the measured ones, but small ones can be far off, and in four salts with nearly degenerate d orbitals Fe's Mössbauer splittings were mostly 1.6 to 3 times too large."}, "notes": ["The gradients are for atoms at rest. Vzz is the tensor's principal value of largest size. A coupling is the size of eQVzz/h, for the isotope's tabulated quadrupole moment Q (Stone, IAEA, INDC(NDS)-0833, 2021). A site's number counts its element's sites in the structure's order.", "The gradients are those of the magnetic state, whose order, uneven filling of the orbitals or slight distortion can give a site a gradient or an asymmetry that the structure's symmetry forbids. Where it makes a site's atoms differ, the largest is given. An NQR line leaves out the hyperfine field of that order, which would split it.", "The remaining notes are on the crystal's structure and ground state.", "r²SCAN puts the magnetic metals Cr, Fe and Co too low in energy beside many of their compounds, so one that has been made can seem unstable, most of all where that element is among its competing phases.", "r²SCAN can give a metal moments that are too large, or that the real one lacks, and can choose the wrong order."], "caution": "Some of these results are doubtful; see the notes after them.", "structure": {"cell": {"a": 3.808, "c": 7.601}, "sites": [["Mo", "1a", 0, 0, 0], ["Fe", "1b", 0, 0, 0.5], ["Rh", "1c", 0.5, 0.5, 0], ["Rh", "1d", 0.5, 0.5, 0.5], ["Rh", "4i", 0, 0.5, 0.2484]], "relaxed_in": "r²SCAN", "starting_structure": "a calculated one from the Alexandria database"}, "values": {"sites": {"Mo": {"Vzz_1e21_V_per_m2": 0.13, "asymmetry": 0.0, "Vzz_axis": "along c", "isotope": "95Mo", "quadrupole_coupling_size_MHz": 0.072, "highest_NQR_line_MHz": 0.021}, "Fe": {"Vzz_1e21_V_per_m2": 0.88, "asymmetry": 0.0}, "Rh1": {"Vzz_1e21_V_per_m2": -2.96, "asymmetry": 0.0}, "Rh2": {"Vzz_1e21_V_per_m2": null}, "Rh3": {"Vzz_1e21_V_per_m2": -1.66, "asymmetry": 0.72}}}, "ground_state": {"method": "r²SCAN", "program": "dft", "energy_above_hull_meV_per_atom": 10, "magnetic_order": "antiferromagnetic"}, "notes_on_the_results": {"notes": ["In 10²¹ V/m², Vzz comes out as −0.14 (asymmetry 0.00) at Rh2. That isn't given as a value, since it changes much with the k-points.", "At Mo, a coarser mesh of k-points changes the gradient by 9%.", "By Löwdin's projections, Mo's d orbitals hold 5.11 electrons, and dxy + dx²−y² − (dxz + dyz)/2 − dz² is +0.06, with z along the axis of Vzz. These counts move charge from anions to cations, so they compare only between sites with like neighbours, and to about 0.03 electron. A positive imbalance makes Vzz more positive, but uneven p orbitals, which aren't counted, often outweigh it.", "At Fe, Rh1 and Rh3, a coarser mesh of k-points may change the gradient by up to a quarter, or by 0.04 × 10²¹ V/m² where it is small."]}, "run_times": {"this_property": ["r²SCAN single point with electric field gradients, 2 runs (16 atoms, spin-polarised): 33 s (392 k-points) and 47 s (864 k-points) on 16 vCPUs (AMD EPYC).", "r²SCAN single point (16 atoms, 392 k-points, spin-polarised): 41 s on 16 vCPUs (AMD EPYC).", "Together these used 32 vCPU-minutes."]}}